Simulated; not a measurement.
{"material": "P-3m1 NiTe₂(0001) on P-3m1 Ta₂C(0001)", "family": "joints between two conductors", "design": {"substrate": "Ta2C", "film": "NiTe2", "fit": 1}, "method": "One abrupt interface between two stoichiometric slabs in vacuum, at 0 K, with the film strained to the substrate. Indices are on the axes of each space group's standard setting. Each crystal was relaxed beforehand in r²SCAN+rVV10 in VASP. The learned potential PET-MAD ranked its faces and endings, and with D3 chose the arrangement, and but for magnetic metals and some other magnets set the film's thinning and inner displacements and each slab's far face, which DFT holds as they are. r²SCAN+rVV10 in our DFT code (PAW, 480 eV, dipole correction) relaxed up to 6 Å on each side of the interface, and the same atoms of each slab alone, for up to three pairs of endings. The values are those of the pair with the highest work of separation less the cost of its two cuts, which is the potential's less what the bare slabs gain in DFT.", "check_against_measurements": {"summary": "The works were compared with published values for 30 pairs. The 6 pairs of solid elements, whose values rest on estimated surface energies, were 0.27 J/m² off (root mean square), but the 24 of a metal on a carbide, nitride or boride, mostly measured as liquid drops and then raised by 28% (the median by which the solid metals' calculated surface energies exceed their liquids' measured surface tensions), were 1.3 J/m² too high on average, and their differences hardly beat predicting none (1.15 against 1.26 J/m²). The work functions of 41 faces, nearly all of elements, were 0.31 eV off, and 0.11 eV too low on average. Works between other compounds, and the distance, are unchecked. About a fifth of the library was added after this comparison: most of its magnets, ordered alloys and semimetals, every crystal of over 24 atoms, and those with Pr, Nd or a noble gas.", "properties": {"work of separation": {"bar": "missed, with an error in a change of 1.18 J/m², against a bar of 0.45 and 1.44 for predicting no change", "least_change_taken_as_resolved": "1.45 J/m²"}, "contact potential": {"bar": "missed, with an error in a change of 0.41 eV, against a bar of 0.30 and 0.82 for predicting no change", "least_change_taken_as_resolved": "0.45 eV"}}}, "warnings": ["Nothing tests how far the two crystals would react in time, or whether this interface could be grown. Other faces, endings or oxygen contents can give very different values."], "substrate": {"formula": "Ta2C", "space_group": "P-3m1", "lattice_lengths_A": [3.103, 3.103, 4.935], "face": "(0001)", "cells_in_the_ending": 1, "outer_planes_before_relaxing": "Ta, C at 1.3 Å, Ta at 2.5 Å", "on_the_relaxed_bare_face": "each element's outermost atom lies at a depth of 0.0 Å for Ta and 1.2 Å for C", "bare_work_function_eV": 5.05}, "film": {"formula": "NiTe2", "space_group": "P-3m1", "lattice_lengths_A": [3.849, 3.849, 5.288], "face": "(0001)", "cells_in_the_ending": 1, "outer_planes_before_relaxing": "Te, Ni at 1.3 Å, Te at 2.6 Å", "on_the_relaxed_bare_face": "each element's outermost atom lies at a depth of 0.0 Å for Te and 1.4 Å for Ni", "note": "The lattice lengths are the unstrained crystal's, and the bare levels the strained film's.", "bare_work_function_eV": 4.66}, "fit": "9 cells of NiTe₂(0001) on 13 of Ta₂C(0001), with [1-210] along [7-5-20], in 108.4 Å² and 198 atoms; the film is strained by −3.1% and −3.1% in the plane and +5.1% along its normal", "values": {"work_of_separation_J_per_m2": 2.68, "shortest_distance_across_A": 2.72, "contact_potential_eV": -0.39}, "standard_errors": {}, "definitions": {"work_of_separation_J_per_m2": "The energy to part the interface into two relaxed slabs, with the film still strained.", "shortest_distance_across_A": "The shortest distance between an atom of the substrate and one of the film.", "contact_potential_eV": "The film's work function less the substrate's, on the bare faces that join."}, "search": ["the learned potential PET-MAD, with D3's dispersion, relaxed 32 placings, and has a work of separation of 2.79 J/m² for this one", "Ta₂C ends, before relaxing and in one cell of its face, in Ta, C at 1.3 Å, Ta at 2.5 Å", "NiTe₂ ends, before relaxing and in one cell of its face, in Te, Ni at 1.3 Å, Te at 2.6 Å"], "other_endings": [], "bonding": "shortest distance across 2.72 Å (Te–Ta, the film's atom first); contacts within 1.17 times their covalent radii and 0.7 Å of both atoms' shortest: Te–Ta 17.5 per nm² at 2.72–3.23 Å", "structure": {"cell_A": [[-3.103, 10.748, 0.0], [-7.757, -8.061, 0.0], [0.0, 0.0, 43.2]], "symbols": "Ta C Ta Ta C Ta Ta C Ta Ta C Ta Ta C Ta Ta C Ta Ta C Ta Ta C Ta Ta C Ta Ta C Ta Ta C Ta Ta C Ta Ta C Ta Ta C Ta Ta C Ta Ta C Ta Ta C Ta Ta C Ta Ta C Ta Ta C Ta Ta C Ta Ta C Ta Ta C Ta Ta C Ta Ta C Ta Ta C Ta Ta C Ta Ta C Ta Ta C Ta Ta C Ta Ta C Ta Ta C Ta Ta C Ta Ta C Ta Ta C Ta Ta C Ta Ta C Ta Ta C Ta Ta C Ta Te Ni Te Te Ni Te Te Ni Te Te Ni Te Te Ni Te Te Ni Te Te Ni Te Te Ni Te Te Ni Te Te Ni Te Te Ni Te Te Ni Te Te Ni Te Te Ni Te Te Ni Te Te Ni Te Te Ni Te Te Ni Te Te Ni Te Te Ni Te Te Ni Te Te Ni Te Te Ni Te Te Ni Te Te Ni Te Te Ni Te Te Ni Te", "substrate_atoms": 117, "positions_from_the_learned_potential_A": [[-4.65, -4.47, 7.2], [-6.2, -5.37, 8.47], [-6.2, -3.58, 9.71], [-4.65, -4.48, 12.13], [-6.21, -5.37, 13.38], [-6.21, -3.58, 14.63], [-4.65, -4.5, 17.03], [-6.21, -5.41, 18.3], [-6.17, -3.62, 19.51], [-6.2, -1.79, 7.2], [-7.75, -2.68, 8.47], [-7.75, -0.89, 9.71], [-6.21, -1.79, 12.13], [-7.76, -2.69, 13.38], [-7.76, -0.9, 14.63], [-6.21, -1.8, 17.04], [-7.74, -2.72, 18.32], [-7.74, -0.9, 19.54], [-7.76, 0.9, 7.2], [-9.3, 0.0, 8.47], [-9.3, 1.8, 9.71], [-7.76, 0.9, 12.13], [-9.31, 0.0, 13.38], [-9.31, 1.79, 14.63], [-7.75, 0.89, 17.05], [-9.31, 0.01, 18.31], [-9.32, 1.78, 19.54], [-3.1, -1.79, 7.2], [-4.65, -2.68, 8.47], [-4.65, -0.89, 9.71], [-3.1, -1.79, 12.13], [-4.65, -2.69, 13.38], [-4.65, -0.9, 14.63], [-3.12, -1.78, 17.03], [-4.65, -2.71, 18.27], [-4.65, -0.92, 19.5], [-4.65, 0.9, 7.2], [-6.2, 0.0, 8.47], [-6.2, 1.8, 9.71], [-4.65, 0.9, 12.13], [-6.21, 0.0, 13.38], [-6.21, 1.79, 14.63], [-4.66, 0.92, 17.06], [-6.21, -0.01, 18.31], [-6.2, 1.81, 19.55], [-6.2, 3.59, 7.2], [-7.75, 2.69, 8.47], [-7.75, 4.48, 9.71], [-6.21, 3.58, 12.13], [-7.76, 2.69, 13.38], [-7.76, 4.48, 14.63], [-6.19, 3.58, 17.04], [-7.74, 2.68, 18.31], [-7.73, 4.49, 19.49], [-1.55, 0.9, 7.2], [-3.1, 0.0, 8.47], [-3.1, 1.8, 9.71], [-1.55, 0.9, 12.13], [-3.1, 0.0, 13.38], [-3.1, 1.79, 14.63], [-1.57, 0.91, 17.08], [-3.13, 0.02, 18.3], [-3.13, 1.8, 19.62], [-3.1, 3.59, 7.2], [-4.65, 2.69, 8.47], [-4.65, 4.48, 9.71], [-3.1, 3.58, 12.13], [-4.65, 2.69, 13.38], [-4.65, 4.48, 14.63], [-3.08, 3.59, 17.08], [-4.63, 2.71, 18.32], [-4.64, 4.52, 19.51], [-4.65, 6.27, 7.2], [-6.2, 5.38, 8.47], [-6.2, 7.17, 9.71], [-4.65, 6.27, 12.13], [-6.21, 5.37, 13.38], [-6.21, 7.17, 14.63], [-4.64, 6.28, 17.03], [-6.18, 5.38, 18.27], [-6.2, 7.16, 19.51], [-9.31, 3.59, 7.2], [-10.85, 2.69, 8.47], [-7.75, -6.27, 9.71], [-9.31, 3.58, 12.13], [0.0, 0.0, 13.38], [-7.76, -6.27, 14.63], [-9.32, 3.56, 17.06], [-0.03, 0.0, 18.32], [-7.74, -6.3, 19.63], [-7.76, -4.47, 7.2], [-1.55, 2.69, 8.47], [-1.55, 4.48, 9.71], [-7.76, -4.48, 12.13], [-1.55, 2.69, 13.38], [-1.55, 4.48, 14.63], [-7.76, -4.51, 17.09], [-1.55, 2.68, 18.38], [-1.53, 4.5, 19.62], [-9.31, -1.79, 7.2], [-3.1, 5.38, 8.47], [-3.1, 7.17, 9.71], [-9.31, -1.79, 12.13], [-3.1, 5.37, 13.38], [-3.1, 7.17, 14.63], [-9.28, -1.79, 17.06], [-3.06, 5.39, 18.3], [-3.12, 7.17, 19.49], [-3.1, 8.96, 7.2], [-4.65, 8.07, 8.47], [-1.55, -0.89, 9.71], [-3.1, 8.96, 12.13], [-4.65, 8.06, 13.38], [-1.55, -0.9, 14.63], [-3.1, 8.97, 17.04], [-4.67, 8.07, 18.27], [-1.59, -0.91, 19.51], [-2.06, 0.6, 36.0], [-2.57, -1.49, 34.6], [-4.13, 0.0, 33.24], [-2.06, 0.61, 30.41], [-2.57, -1.48, 29.04], [-4.12, 0.01, 27.66], [-1.98, 0.61, 24.76], [-2.58, -1.53, 23.62], [-3.97, -0.12, 22.01], [-5.68, 1.5, 36.0], [-6.19, -0.59, 34.6], [-7.75, 0.9, 33.24], [-5.68, 1.5, 30.41], [-6.19, -0.59, 29.04], [-7.74, 0.9, 27.66], [-5.67, 1.5, 24.8], [-6.12, -0.59, 23.55], [-7.77, 0.9, 21.75], [-9.3, 2.39, 36.0], [-9.81, 0.3, 34.6], [-3.61, 9.86, 33.24], [-9.29, 2.4, 30.41], [-9.81, 0.31, 29.04], [-3.61, 9.86, 27.66], [-9.31, 2.42, 24.79], [-9.85, 0.25, 23.54], [-3.32, 9.87, 21.85], [-3.09, 4.18, 36.0], [-3.61, 2.09, 34.6], [-5.16, 3.59, 33.24], [-3.09, 4.19, 30.41], [-3.61, 2.1, 29.04], [-5.16, 3.59, 27.66], [-3.13, 4.12, 24.76], [-3.63, 2.05, 23.36], [-5.32, 3.32, 21.85], [-6.71, 5.08, 36.0], [-7.23, 2.99, 34.6], [-8.78, 4.48, 33.24], [-6.71, 5.08, 30.41], [-7.23, 3.0, 29.04], [-8.78, 4.49, 27.66], [-6.69, 5.05, 24.93], [-7.27, 3.06, 23.54], [-8.76, 4.71, 22.0], [-7.23, -4.77, 36.0], [-7.74, -6.86, 34.6], [-1.54, 2.69, 33.24], [-7.23, -4.77, 30.41], [-7.74, -6.86, 29.04], [-1.54, 2.7, 27.66], [-7.28, -4.69, 24.76], [-7.71, -6.84, 23.35], [-1.55, 2.69, 21.85], [-4.12, 7.77, 36.0], [-4.64, 5.68, 34.6], [-6.19, 7.17, 33.24], [-4.12, 7.77, 30.41], [-4.64, 5.68, 29.04], [-6.19, 7.17, 27.66], [-4.11, 7.82, 24.93], [-4.68, 5.71, 23.62], [-6.19, 7.17, 22.24], [-4.64, -2.09, 36.0], [-5.16, -4.18, 34.6], [-6.71, -2.68, 33.24], [-4.64, -2.08, 30.41], [-5.16, -4.17, 29.04], [-6.71, -2.68, 27.66], [-4.69, -2.08, 24.94], [-5.12, -4.15, 23.62], [-6.87, -2.42, 21.85], [-8.26, -1.19, 36.0], [-8.78, -3.28, 34.6], [-2.57, 6.27, 33.24], [-8.26, -1.19, 30.41], [-8.78, -3.27, 29.04], [-2.57, 6.28, 27.66], [-8.27, -1.19, 24.8], [-8.82, -3.24, 23.36], [-2.77, 6.19, 22.01]], "relaxed_positions_A": [[-4.65, -4.47, 7.2], [-6.2, -5.37, 8.47], [-6.2, -3.58, 9.71], [-4.65, -4.48, 12.13], [-6.21, -5.37, 13.38], [-6.21, -3.58, 14.63], [-4.66, -4.49, 17.06], [-6.21, -5.4, 18.31], [-6.19, -3.61, 19.54], [-6.2, -1.79, 7.2], [-7.75, -2.68, 8.47], [-7.75, -0.89, 9.71], [-6.21, -1.79, 12.13], [-7.76, -2.69, 13.38], [-7.76, -0.9, 14.63], [-6.21, -1.8, 17.06], [-7.74, -2.72, 18.34], [-7.76, -0.9, 19.55], [-7.76, 0.9, 7.2], [-9.3, 0.0, 8.47], [-9.3, 1.8, 9.71], [-7.76, 0.9, 12.13], [-9.31, 0.0, 13.38], [-9.31, 1.79, 14.63], [-7.76, 0.89, 17.06], [-9.32, 0.01, 18.31], [-9.31, 1.79, 19.54], [-3.1, -1.79, 7.2], [-4.65, -2.68, 8.47], [-4.65, -0.89, 9.71], [-3.1, -1.79, 12.13], [-4.65, -2.69, 13.38], [-4.65, -0.9, 14.63], [-3.11, -1.79, 17.06], [-4.66, -2.7, 18.29], [-4.64, -0.91, 19.51], [-4.65, 0.9, 7.2], [-6.2, 0.0, 8.47], [-6.2, 1.8, 9.71], [-4.65, 0.9, 12.13], [-6.21, 0.0, 13.38], [-6.21, 1.79, 14.63], [-4.66, 0.9, 17.08], [-6.21, -0.02, 18.31], [-6.2, 1.79, 19.55], [-6.2, 3.59, 7.2], [-7.75, 2.69, 8.47], [-7.75, 4.48, 9.71], [-6.21, 3.58, 12.13], [-7.76, 2.69, 13.38], [-7.76, 4.48, 14.63], [-6.2, 3.58, 17.06], [-7.74, 2.69, 18.31], [-7.74, 4.49, 19.52], [-1.55, 0.9, 7.2], [-3.1, 0.0, 8.47], [-3.1, 1.8, 9.71], [-1.55, 0.9, 12.13], [-3.1, 0.0, 13.38], [-3.1, 1.79, 14.63], [-1.56, 0.91, 17.1], [-3.12, 0.01, 18.31], [-3.12, 1.78, 19.65], [-3.1, 3.59, 7.2], [-4.65, 2.69, 8.47], [-4.65, 4.48, 9.71], [-3.1, 3.58, 12.13], [-4.65, 2.69, 13.38], [-4.65, 4.48, 14.63], [-3.09, 3.58, 17.1], [-4.64, 2.71, 18.34], [-4.64, 4.51, 19.54], [-4.65, 6.27, 7.2], [-6.2, 5.38, 8.47], [-6.2, 7.17, 9.71], [-4.65, 6.27, 12.13], [-6.21, 5.37, 13.38], [-6.21, 7.17, 14.63], [-4.65, 6.27, 17.05], [-6.19, 5.38, 18.29], [-6.2, 7.16, 19.53], [-9.31, 3.59, 7.2], [-10.85, 2.69, 8.47], [-7.75, -6.27, 9.71], [-9.31, 3.58, 12.13], [0.0, 0.0, 13.38], [-7.76, -6.27, 14.63], [-9.32, 3.57, 17.08], [-0.03, 0.0, 18.33], [-7.74, -6.28, 19.65], [-7.76, -4.47, 7.2], [-1.55, 2.69, 8.47], [-1.55, 4.48, 9.71], [-7.76, -4.48, 12.13], [-1.55, 2.69, 13.38], [-1.55, 4.48, 14.63], [-7.77, -4.5, 17.1], [-1.55, 2.68, 18.38], [-1.55, 4.5, 19.65], [-9.31, -1.79, 7.2], [-3.1, 5.38, 8.47], [-3.1, 7.17, 9.71], [-9.31, -1.79, 12.13], [-3.1, 5.37, 13.38], [-3.1, 7.17, 14.63], [-9.29, -1.8, 17.08], [-3.08, 5.38, 18.31], [-3.12, 7.17, 19.51], [-3.1, 8.96, 7.2], [-4.65, 8.07, 8.47], [-1.55, -0.89, 9.71], [-3.1, 8.96, 12.13], [-4.65, 8.06, 13.38], [-1.55, -0.9, 14.63], [-3.11, 8.96, 17.06], [-4.66, 8.07, 18.29], [-1.59, -0.9, 19.54], [-2.05, 0.62, 36.05], [-2.57, -1.47, 34.65], [-4.12, 0.02, 33.29], [-2.05, 0.62, 30.46], [-2.57, -1.47, 29.09], [-4.12, 0.02, 27.71], [-1.95, 0.62, 24.75], [-2.61, -1.54, 23.69], [-4.0, -0.17, 22.07], [-5.67, 1.51, 36.05], [-6.19, -0.58, 34.65], [-7.74, 0.91, 33.29], [-5.67, 1.52, 30.46], [-6.19, -0.57, 29.09], [-7.74, 0.92, 27.71], [-5.65, 1.47, 24.8], [-6.13, -0.63, 23.6], [-7.76, 0.89, 21.76], [-9.29, 2.41, 36.05], [-9.81, 0.32, 34.65], [-3.6, 9.87, 33.29], [-9.29, 2.41, 30.46], [-9.81, 0.32, 29.09], [-3.6, 9.88, 27.71], [-9.29, 2.44, 24.8], [-9.89, 0.26, 23.59], [-3.3, 9.87, 21.87], [-3.08, 4.2, 36.05], [-3.6, 2.11, 34.65], [-5.15, 3.6, 33.29], [-3.08, 4.2, 30.46], [-3.6, 2.11, 29.09], [-5.15, 3.61, 27.71], [-3.14, 4.08, 24.75], [-3.61, 2.02, 23.33], [-5.32, 3.3, 21.87], [-6.7, 5.09, 36.05], [-7.22, 3.0, 34.65], [-8.77, 4.5, 33.29], [-6.7, 5.1, 30.46], [-7.22, 3.01, 29.09], [-8.77, 4.5, 27.71], [-6.67, 5.05, 25.01], [-7.24, 3.08, 23.59], [-8.71, 4.7, 22.06], [-7.22, -4.76, 36.05], [-7.74, -6.85, 34.65], [-1.53, 2.71, 33.29], [-7.22, -4.75, 30.46], [-7.74, -6.84, 29.09], [-1.53, 2.71, 27.71], [-7.3, -4.69, 24.74], [-7.69, -6.82, 23.32], [-1.55, 2.69, 21.86], [-4.12, 7.78, 36.05], [-4.63, 5.69, 34.65], [-6.19, 7.18, 33.29], [-4.12, 7.79, 30.46], [-4.63, 5.7, 29.09], [-6.19, 7.19, 27.71], [-4.13, 7.83, 25.01], [-4.68, 5.73, 23.69], [-6.2, 7.17, 22.3], [-4.64, -2.07, 36.05], [-5.15, -4.16, 34.65], [-6.7, -2.67, 33.29], [-4.63, -2.07, 30.46], [-5.15, -4.16, 29.09], [-6.7, -2.66, 27.71], [-4.7, -2.1, 25.02], [-5.1, -4.16, 23.7], [-6.89, -2.41, 21.88], [-8.26, -1.17, 36.05], [-8.77, -3.26, 34.65], [-2.57, 6.29, 33.29], [-8.25, -1.17, 30.46], [-8.77, -3.26, 29.09], [-2.57, 6.29, 27.71], [-8.31, -1.2, 24.81], [-8.86, -3.25, 23.32], [-2.8, 6.23, 22.06]], "largest_force_eV_per_A": 0.037}, "run_times": ["structure search with the learned potential PET-MAD and D3 (198 atoms): 226 s on 16 vCPUs (AMD EPYC).", "r²SCAN+rVV10 relaxation of a slab in our DFT code, 3 runs (81 to 198 atoms): 117 to 1,419 s each on 16 vCPUs (AMD EPYC, Intel Xeon).", "r²SCAN+rVV10 single point of a slab in our DFT code (198 atoms): 329 s on 60 vCPUs (AMD EPYC).", "r²SCAN+rVV10 single point of a slab in our DFT code, 2 runs (81 to 117 atoms): 79 to 285 s each on 16 vCPUs (Intel Xeon)."]}